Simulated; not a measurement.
{"formula": "SrPt3Ge", "space_group": "I4mm", "property": "plasma frequency and Fermi velocity", "method": {"name": "r²SCAN", "program": "The DFT code and BoltzTraP2 26.3.1", "known_error": "In our tests on 28 metals, its plasma frequencies missed the measured ones by 13% in the median and were mostly too high, most of all in the magnets Fe and FeSn, at 1.7 and 2.6 times the measured."}, "notes": ["BoltzTraP2 interpolated the bands from 525 irreducible k-points. The sums over the Fermi surface are at 300 K, without spin–orbit coupling. The plasma frequency is Drude's, unscreened. All electrons are taken to have one mean free path λ, which isn't calculated. Correlations that make electrons heavier are left out."], "values": {"plasma_frequency_eV": 2.83, "rms_fermi_velocity_1e5_m_per_s": 4.69, "resistivity_times_mean_free_path_1e-16_ohm_m2": 33.2, "lowest_plasma_frequency_eV": 2.81, "highest_plasma_frequency_eV": 2.84, "resistivity_times_mean_free_path_along_best_axis_1e-16_ohm_m2": 30.2, "resistivity_times_mean_free_path_along_worst_axis_1e-16_ohm_m2": 41.6}, "structure": {"cell": {"a": 4.175, "c": 11.072}, "sites": [["Sr", "2a", 0, 0, 0], ["Pt", "2a", 0, 0, 0.4195], ["Pt", "4b", 0, 0.5, 0.2518], ["Ge", "2a", 0, 0, 0.633]], "relaxed_in": "r²SCAN", "starting_structure": "a calculated one from the Alexandria database"}, "ground_state": {"method": "r²SCAN", "program": "dft", "energy_above_hull_meV_per_atom": 14, "magnetic_order": "none"}, "notes_on_the_results": {"notes": ["The plasma frequency is 2.84 eV in the ab plane and 2.81 along c, with a root mean square of 2.83. On their own k-mesh, these sums have 0.27 states per eV and atom at the Fermi level.", "The resistivity times λ is 30.2 × 10⁻¹⁶ Ω m² in the ab plane and 41.6 along c, with a harmonic mean of 33.2.", "The remaining notes are on the crystal's structure and ground state.", "The crystal lies 14 meV per atom above another structure of this formula, one built by analogy with a form of SrPt₃P, in space group Cmcm."]}, "run_times": {"this_property": ["r²SCAN single point with band energies, 4 runs (5 atoms, 512 k-points): from 21 s (bands at 89 k-points) to 41 s (bands at 320 k-points) on 4 vCPUs (AMD EPYC), summing to 1.9 min.", "r²SCAN single point with band energies (5 atoms, 512 k-points, bands at 525 k-points): 16 s on 16 vCPUs (AMD EPYC).", "BoltzTraP2, band interpolation and Boltzmann transport, 3 runs (5 atoms, 4 bands): from 5 s (89 irreducible k-points) to 5 s (525 irreducible k-points) on 4 vCPUs (Intel Xeon), summing to 15 s.", "Together these used 13 vCPU-minutes."]}}